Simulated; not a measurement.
{"material": "amorphous Nd₀.₇Al₀.₃O₁.₅ on 4H-SiC", "family": "amorphous insulators on GaN and silicon carbide", "design": {"channel": "4H-SiC", "host": "Nd", "guest": "Al", "share": 0.3, "nitrogen": 0}, "what": "band alignment of amorphous Nd₀.₇Al₀.₃O₁.₅ on 4H-SiC(0001)", "method": "The line-up is the mean of 10 stacks in r²SCAN, and the insulator's edges are the median of 6 vibrating cells in dielectric-dependent PBE0. All were quenched with the learned potential PET-MAD. The channel's edges are HSE06's, with spin–orbit coupling. The code is our DFT code, but for the channel's lattice and spin–orbit shift and the permittivity, which are VASP's. The interfaces are abrupt, with no interlayer. A stack has a gap if r²SCAN gives it over 0.3 eV at its one k-point. The others are averaged in, and the barriers are unsound if they are the majority. The optical permittivity is from r²SCAN in VASP.", "check_against_measurements": {"summary": "Barriers for holes were compared with 18 photoemission values from three groups, mostly of simple oxides on GaN. A change of insulator within one group's values was 0.63 eV off, against 1.03 eV for predicting no change, but among the metal oxides alone it was hardly better than predicting no change. Barriers for electrons failed the same check (1.6 eV off, no better than no change), and oxynitrides, the interface's own dipole and the other properties are unchecked.", "properties": {"barrier for holes": {"bar": "missed, with an error in a change of 0.63 eV, where 0.5 was allowed and predicting no change gives 1.03", "least_change_taken_as_resolved": "0.65 eV"}}, "failed": {"barrier for electrons": "an error in a change of 1.63 eV, against a bar of 0.50 and 1.60 for predicting no change"}}, "known_limit": "Against 12 measured cases on GaN and SiC, ten of this method's conduction edges were within about 0.8 eV, as often high as low. MgO's was about 3 eV too low, and that of an oxide of Al and Ti 1.5 eV too high. So a change in the barrier for electrons between insulators was no better than predicting none. Where our DFT code holds a lanthanide's 4f shell in the core, it uses pslibrary's PAW files with an added f projector. That projector was set by agreement with VASP, so a repeat in VASP isn't wholly independent.", "caveats": ["The learned potential treated Nd as La. DFT has Nd with its 4f shell in the core, so the edges leave out any 4f levels.", "By our own rule, a cell is partly crystallised if its cations' strongest Bragg peak is over half a perfect crystal's. Glassy ones have 0.15 to 0.4 of it, and some lie between.", "The hybrid's gaps of these glasses can miss those of real films by about 2 eV either way. Silica's is 9.9 eV against a measured 8.9 (Afanas'ev and Stesmans, 2000), and MgO's barriers on GaN are 2.3 eV for holes and 0.1 for electrons, against a measured 1.2 and 2.8 (Supardan and colleagues, 2019)."], "percent_of_stacks_with_a_gap": 100.0, "channel_gap_ev": 3.137, "values": {"electron_barrier_ev": 0.657, "hole_barrier_ev": 1.925, "insulator_gap_ev": 5.719, "density_g_cm3": 5.798, "optical_permittivity": 3.732}, "standard_errors_of_sampling": {"electron_barrier_ev": 0.19, "hole_barrier_ev": 0.162, "insulator_gap_ev": 0.13, "density_g_cm3": 0.065, "optical_permittivity": 0.033}, "partly_crystallised_but_counted_with_the_rest": {"stacks": "0 of 10", "cells_of_the_glass": "0 of 6"}, "definitions": "The barrier for holes is the channel's valence edge less the insulator's, and that for electrons is the insulator's conduction edge less the channel's. By our own rule, the glass's valence edge passes over one filled level for every 20 anions, which in oxides usually puts it 0.2 to 0.7 eV under the highest, and with nitrogen can put it further. Its conduction edge passes over up to as many empty levels that are spread over fewer than ten atoms.", "run_times": ["r²SCAN and HSE06 on the channel's crystal in our DFT code (8 atoms): 8 s on 16 vCPUs (Intel Xeon).", "melt, quench and vibrations of the glass with PET-MAD, 6 runs (100 atoms): 1,075 to 3,062 s each on 4 vCPUs (AMD EPYC, Intel Xeon).", "r²SCAN relaxation of the glass in our DFT code, 6 runs (100 atoms): 158 to 390 s each on 16 vCPUs (AMD EPYC, Intel Xeon).", "levels of the glass in our DFT code, once with HSE06 and twice with dielectric-dependent PBE0, 6 runs (100 atoms): 225 to 413 s each on 16 vCPUs (AMD EPYC, Intel Xeon).", "melt and quench of the insulator on the channel with PET-MAD, 10 runs (280 atoms): 734 to 1,767 s each on 16 vCPUs (AMD EPYC, Intel Xeon).", "r²SCAN relaxation of the stack in our DFT code, 10 runs (376 atoms): 254 to 969 s each on 16 vCPUs (AMD EPYC, Intel Xeon)."]}